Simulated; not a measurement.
{"material": "amorphous SiO₂/largely crystalline HfO₂ with an oxide layer of 50% Be and 50% Mg, at 10.9×10¹⁴ cations/cm²", "family": "thinner and thicker dipole layers between amorphous silica and largely crystalline hafnia", "design": {"dopant": "Be", "codopant": "Mg", "share": 50, "cations": 12}, "added_cations_1e14_per_cm2": {"Be": 5.44, "Mg": 5.44}, "method": "Learned potentials made this structure. NEP89 quenched the two films, and PET-MAD relaxed them, and then, with every mass set to 25 u, melted the middle of the stack at 5000 K, held it at 3200 K for 4.5 ps, cooled it to 1400 K in 9 ps and then to 100 K, and relaxed it. r²SCAN at 500 eV (PAW, Γ point, dipole correction) then relaxed it for up to 12 steps, towards 0.12 eV/Å. Atoms tagged 0 stayed where the potentials put them, and those tagged 2 moved as one body. The undoped stacks' and crystalline oxides' values were calculated beforehand in the DFT code, with the same PAW files. A threshold shift is the vacuum step of a blank, which is the same stack with a layer of HfO₂, less this stack's. The blank's layer has as many cations as this one. What HSE06 adds to the blank is taken from a blank with eight. No cell was tested for whether bonds still join the silica to the hafnia.", "check_against_measurements": "At this dose the method failed its check. With La, Al and Y, mean shifts from the blank were 0.37 V off, where predicting no shift gives 0.29, though the three came out in the measured order. From the stack with no layer, which wasn't the check's zero, they were 0.20 V off. The measured values were interpolated or scaled from other doses, and the other elements and quantities are unchecked at this one. No measured shift was compared for Be. Measured with Mg alone, in other stacks: −0.2 V (Ritzenthaler et al., ICICDT 2015) and −0.5 V (Sato et al., VLSI Symposium 2008), both at unknown doses.", "limits": "There is no silicon channel, gate metal or fixed charge, and the layer was put at the interface by hand. The potentials have no explicit long-range electrostatics. PET-MAD's energies favour large dipoles more than r²SCAN's do, so it probably exaggerates differences between layers. The slab's free faces can set its gap. The melt's height is fixed by an assumed volume for each oxide, which the added thickness mostly repeats.", "note": "This is one small glass. Its step scatters from glass to glass by 0.6 to 1.2 V, depending on the layer, so only the mean of many is a prediction. A state's shares are as the DFT code divides it among the atoms, and another division would give other shares.", "zero_of_the_shifts": "The blank only adds HfO₂ to HfO₂, which should shift nothing, yet its vacuum step lies 0.41 ± 0.05 V from that of the stack with no layer, for an unknown cause. So the zero of these shifts is unsure by about that much, and those from the blank were mostly more negative than the measured ones. This layer's mean shift is negative from the blank and positive from the stack with no layer, so the calculation doesn't show which way it moves a threshold.", "threshold_shift_of_all_cells_V": {"mean": -0.399, "standard_error": 0.084, "cells": 128, "mean_from_the_stack_with_no_layer": 0.011}, "r2SCAN": {"vacuum_step_hafnia_less_silica_eV": -1.374, "slab_gap_eV": 4.168, "highest_filled_state_shares": {"O": 0.93, "Si": 0.01, "Hf": 0.03, "Be": 0.01, "Mg": 0.01}, "lowest_empty_state_shares": {"O": 0.39, "Si": 0.0, "Hf": 0.6, "Be": 0.0, "Mg": 0.0}, "threshold_shift_V": -0.5, "largest_force_left_eV_per_angstrom": 0.106, "dopants": {"Be": {"effective_coordination_number": 2.93, "oxygen_bond_angstrom": 1.562, "share_of_its_oxygens_on_Si": 0.61, "share_of_its_oxygens_on_Hf": 0.39}, "Mg": {"effective_coordination_number": 4.16, "oxygen_bond_angstrom": 2.04, "share_of_its_oxygens_on_Si": 0.43, "share_of_its_oxygens_on_Hf": 0.62}}, "Si_O_Si_bridges": 41, "oxygens_on_one_Si": 14, "O_O_bonds": 0}, "structure_from_the_learned_potentials": {"cell_angstrom": [10.5, 10.5, 28.0], "elements": "O O O O Si O O Si O Si O Si O O O O O Si Si O O Si Si Si O Si O O O Si O O O Si Si O O O Si O Si O O Si O Si O O Si O O O O O Si O O O O O O Si O Si Si O O O Si O O Si O O Hf O O O O O Hf O Hf Hf O O O Hf Hf O Hf Hf O O Hf Hf O O O O O O O O O Hf O O Hf Hf O O O O O O O Hf O O O Hf Hf Hf O Hf Hf O O O Hf O O O Hf O O O Hf O Hf O Hf O Be O O Mg Be Mg O Be O Mg O O O Be Mg O Be O O Mg Mg O Be O", "tags": "111010101100111010101010011111110101000001110000000000011001110011110001112212122212112122222111111122121221212212112121112111222212211221112122111111111111111111111111", "positions_angstrom": [[2.343, 4.039, 11.724], [8.657, 10.494, 10.817], [8.785, 7.886, 13.435], [5.884, 2.443, 5.484], [3.269, 0.625, 13.598], [0.564, 1.267, 5.399], [6.816, 2.736, 15.098], [8.22, 1.629, 8.284], [8.754, 5.84, 9.113], [3.698, 4.298, 10.823], [4.979, 0.571, 7.249], [3.121, 4.092, 7.667], [8.018, 0.848, 13.333], [0.215, 9.272, 9.318], [2.294, 6.915, 13.372], [8.508, 2.124, 5.244], [4.879, 7.702, 12.873], [9.2, 8.319, 5.861], [1.301, 8.124, 8.989], [8.0, 7.351, 5.255], [5.55, 0.755, 9.923], [5.835, 0.018, 8.502], [5.461, 6.679, 11.733], [1.862, 1.843, 8.761], [3.276, 1.653, 5.615], [4.361, 7.869, 9.028], [8.532, 2.343, 9.7], [3.339, 4.698, 9.24], [10.409, 4.173, 10.26], [9.986, 5.724, 10.112], [9.786, 2.081, 11.939], [0.744, 6.665, 9.629], [7.012, 6.582, 7.532], [8.496, 6.403, 12.89], [3.934, 6.487, 6.154], [2.854, 8.252, 9.57], [9.583, 1.3, 7.481], [5.411, 6.386, 5.459], [4.66, 1.943, 6.434], [0.157, 7.94, 5.212], [6.974, 6.236, 5.931], [1.976, 1.694, 13.39], [3.076, 1.558, 9.776], [9.959, 2.615, 10.428], [1.915, 0.639, 7.67], [9.534, 1.0, 5.877], [1.792, 3.168, 7.799], [2.84, 7.321, 5.294], [8.152, 7.243, 8.492], [7.395, 0.229, 8.096], [2.162, 9.77, 5.408], [4.149, 7.168, 7.595], [7.429, 4.682, 5.612], [3.195, 5.057, 6.379], [1.643, 8.293, 5.792], [9.542, 2.507, 14.664], [5.256, 7.2, 10.208], [9.048, 9.944, 5.61], [7.467, 2.858, 7.526], [8.278, 8.205, 9.8], [4.482, 5.404, 11.698], [8.054, 1.743, 14.675], [4.41, 3.12, 7.523], [1.981, 0.748, 6.024], [4.371, 1.499, 10.745], [0.589, 1.758, 9.705], [5.415, 9.011, 8.624], [4.141, 0.838, 12.206], [7.337, 3.072, 5.918], [9.196, 7.953, 7.464], [1.437, 8.235, 7.388], [9.493, 9.205, 10.425], [5.698, 3.621, 17.041], [0.319, 8.617, 19.13], [2.088, 0.553, 22.36], [0.336, 6.952, 22.784], [10.435, 9.681, 14.26], [2.092, 9.8, 20.776], [9.165, 8.556, 17.092], [5.589, 9.807, 20.772], [9.087, 0.554, 22.358], [5.588, 7.28, 20.973], [9.11, 9.868, 18.675], [5.588, 0.557, 22.357], [7.385, 5.801, 18.81], [8.789, 5.273, 13.999], [5.588, 2.03, 20.967], [7.109, 2.172, 17.304], [7.339, 8.394, 21.256], [7.339, 4.512, 22.729], [5.588, 5.806, 22.361], [0.34, 3.139, 21.258], [3.84, 4.511, 22.733], [0.451, 3.347, 19.133], [7.296, 7.294, 17.347], [9.976, 4.449, 15.423], [7.507, 0.618, 18.633], [3.763, 3.524, 19.097], [1.194, 4.353, 13.949], [1.856, 8.683, 17.011], [0.338, 4.509, 22.73], [9.089, 7.275, 20.964], [4.199, 4.454, 14.997], [7.341, 6.954, 22.783], [7.355, 8.592, 19.088], [7.339, 3.144, 21.256], [2.088, 7.272, 20.97], [3.877, 6.091, 19.061], [3.837, 8.392, 21.26], [9.073, 4.613, 18.637], [7.339, 9.762, 22.731], [0.337, 9.759, 22.727], [7.301, 3.29, 19.099], [2.088, 2.022, 20.969], [0.115, 0.578, 18.282], [3.771, 9.036, 19.006], [3.836, 6.952, 22.788], [5.495, 4.8, 18.669], [9.09, 2.026, 20.969], [9.126, 5.866, 16.912], [1.221, 3.982, 16.611], [2.106, 4.687, 18.684], [3.838, 3.143, 21.258], [3.89, 7.461, 17.536], [2.323, 6.11, 17.193], [1.889, 10.006, 18.54], [2.088, 5.803, 22.362], [5.588, 4.558, 20.774], [3.838, 1.702, 22.784], [3.84, 9.761, 22.733], [2.563, 5.566, 15.158], [7.337, 1.704, 22.782], [9.086, 9.803, 20.773], [8.052, 0.685, 15.943], [5.735, 10.018, 18.654], [9.089, 4.552, 20.772], [0.338, 1.701, 22.788], [0.309, 5.868, 18.861], [0.303, 7.178, 17.354], [2.554, 1.019, 17.417], [9.088, 5.805, 22.356], [8.993, 3.284, 17.064], [0.339, 8.389, 21.255], [2.091, 4.551, 20.777], [3.349, 8.051, 13.168], [3.944, 0.975, 15.01], [4.739, 3.059, 10.91], [5.467, 7.481, 14.791], [8.588, 1.0, 11.921], [1.588, 8.519, 14.868], [3.653, 7.367, 15.454], [1.939, 3.25, 13.063], [5.251, 1.01, 17.417], [1.174, 5.66, 12.418], [5.598, 8.692, 17.233], [5.521, 6.236, 17.12], [7.002, 6.324, 12.175], [9.958, 8.786, 13.076], [0.767, 2.23, 17.494], [9.708, 6.074, 11.715], [5.442, 3.674, 15.503], [7.202, 7.762, 15.431], [2.856, 9.517, 13.602], [8.578, 9.181, 15.148], [0.085, 1.12, 13.577], [10.397, 8.738, 11.669], [3.887, 1.064, 16.553], [0.612, 6.632, 15.418]]}, "structure_after_r2SCAN": {"cell_angstrom": [10.5, 10.5, 28.0], "elements": "O O O O Si O O Si O Si O Si O O O O O Si Si O O Si Si Si O Si O O O Si O O O Si Si O O O Si O Si O O Si O Si O O Si O O O O O Si O O O O O O Si O Si Si O O O Si O O Si O O Hf O O O O O Hf O Hf Hf O O O Hf Hf O Hf Hf O O Hf Hf O O O O O O O O O Hf O O Hf Hf O O O O O O O Hf O O O Hf Hf Hf O Hf Hf O O O Hf O O O Hf O O O Hf O Hf O Hf O Be O O Mg Be Mg O Be O Mg O O O Be Mg O Be O O Mg Mg O Be O", "tags": "111010101100111010101010011111110101000001110000000000011001110011110001112212122212112122222111111122121221212212112121112111222212211221112122111111111111111111111111", "positions_angstrom": [[2.308, 4.003, 11.627], [8.647, 10.508, 10.736], [8.634, 7.979, 13.278], [5.884, 2.443, 5.484], [3.134, 0.664, 13.465], [0.564, 1.267, 5.399], [6.578, 2.847, 14.854], [8.22, 1.629, 8.284], [8.751, 5.812, 9.029], [3.678, 4.303, 10.783], [4.979, 0.571, 7.249], [3.121, 4.092, 7.667], [7.785, 0.936, 13.136], [0.194, 9.291, 9.275], [2.125, 6.946, 13.165], [8.508, 2.124, 5.244], [4.714, 7.762, 12.759], [9.2, 8.319, 5.861], [1.284, 8.141, 8.982], [8.0, 7.351, 5.255], [5.569, 0.782, 9.912], [5.835, 0.018, 8.502], [5.338, 6.713, 11.676], [1.862, 1.843, 8.761], [3.276, 1.653, 5.615], [4.322, 7.892, 9.006], [8.532, 2.378, 9.682], [3.332, 4.726, 9.212], [10.412, 4.211, 10.27], [9.942, 5.742, 10.063], [9.723, 2.104, 11.897], [0.725, 6.679, 9.625], [7.012, 6.582, 7.532], [8.355, 6.488, 12.758], [3.934, 6.487, 6.154], [2.828, 8.284, 9.567], [9.583, 1.3, 7.481], [5.411, 6.386, 5.459], [4.66, 1.943, 6.434], [0.157, 7.94, 5.212], [6.974, 6.236, 5.931], [1.854, 1.734, 13.263], [3.094, 1.576, 9.741], [9.958, 2.647, 10.408], [1.915, 0.639, 7.67], [9.534, 1.0, 5.877], [1.792, 3.168, 7.799], [2.84, 7.321, 5.294], [8.152, 7.243, 8.492], [7.395, 0.229, 8.096], [2.162, 9.77, 5.408], [4.149, 7.168, 7.595], [7.429, 4.682, 5.612], [3.195, 5.057, 6.379], [1.643, 8.293, 5.792], [9.321, 2.569, 14.511], [5.195, 7.152, 10.135], [9.048, 9.944, 5.61], [7.467, 2.858, 7.526], [8.274, 8.182, 9.805], [4.384, 5.425, 11.694], [7.816, 1.838, 14.467], [4.41, 3.12, 7.523], [1.981, 0.748, 6.024], [4.386, 1.541, 10.706], [0.596, 1.78, 9.715], [5.395, 9.023, 8.64], [4.099, 0.886, 12.152], [7.337, 3.072, 5.918], [9.196, 7.953, 7.464], [1.437, 8.235, 7.388], [9.485, 9.216, 10.385], [5.436, 3.746, 16.788], [0.037, 8.744, 18.887], [1.795, 0.688, 22.114], [0.042, 7.087, 22.538], [10.256, 9.776, 14.156], [1.798, 9.935, 20.53], [8.891, 8.68, 16.861], [5.296, 9.942, 20.527], [8.794, 0.69, 22.112], [5.295, 7.415, 20.727], [8.828, 9.997, 18.431], [5.295, 0.692, 22.111], [7.095, 5.926, 18.574], [8.568, 5.337, 13.854], [5.295, 2.165, 20.721], [6.832, 2.291, 17.081], [7.046, 8.529, 21.01], [7.046, 4.647, 22.484], [5.294, 5.942, 22.115], [0.046, 3.275, 21.012], [3.546, 4.646, 22.487], [0.156, 3.471, 18.894], [7.047, 7.409, 17.125], [9.741, 4.528, 15.232], [7.231, 0.738, 18.398], [3.479, 3.65, 18.846], [0.997, 4.39, 13.758], [1.6, 8.804, 16.794], [0.045, 4.645, 22.484], [8.796, 7.41, 20.718], [3.945, 4.538, 14.76], [7.048, 7.089, 22.537], [7.077, 8.716, 18.845], [7.046, 3.279, 21.01], [1.795, 7.408, 20.724], [3.618, 6.229, 18.837], [3.544, 8.527, 21.014], [8.792, 4.742, 18.406], [7.045, 9.897, 22.485], [0.044, 9.894, 22.481], [7.012, 3.418, 18.857], [1.795, 2.158, 20.723], [-0.165, 0.694, 18.042], [3.494, 9.166, 18.77], [3.543, 7.088, 22.542], [5.213, 4.926, 18.415], [8.796, 2.161, 20.723], [8.868, 5.995, 16.701], [0.986, 4.091, 16.415], [1.819, 4.801, 18.444], [3.544, 3.278, 21.012], [3.61, 7.59, 17.327], [2.056, 6.234, 16.985], [1.605, 10.126, 18.31], [1.794, 5.938, 22.116], [5.294, 4.693, 20.529], [3.544, 1.838, 22.538], [3.546, 9.896, 22.487], [2.319, 5.651, 14.956], [7.044, 1.839, 22.536], [8.792, 9.938, 20.527], [7.775, 0.792, 15.743], [5.461, 10.131, 18.416], [8.796, 4.687, 20.526], [0.045, 1.836, 22.542], [0.033, 5.998, 18.634], [0.03, 7.296, 17.122], [2.273, 1.15, 17.211], [8.795, 5.941, 22.11], [8.72, 3.412, 16.845], [0.046, 8.524, 21.009], [1.797, 4.687, 20.531], [3.174, 8.092, 13.017], [3.774, 1.018, 14.888], [4.761, 3.1, 10.86], [5.211, 7.547, 14.695], [8.493, 1.056, 11.79], [1.425, 8.605, 14.702], [3.362, 7.493, 15.252], [1.828, 3.284, 12.95], [4.97, 1.167, 17.26], [1.093, 5.658, 12.198], [5.325, 8.825, 16.972], [5.243, 6.368, 16.862], [6.878, 6.379, 12.063], [9.843, 8.85, 12.985], [0.489, 2.343, 17.274], [9.583, 6.127, 11.626], [5.198, 3.764, 15.25], [6.977, 7.837, 15.208], [2.688, 9.573, 13.422], [8.318, 9.291, 14.926], [-0.034, 1.192, 13.529], [10.395, 8.755, 11.623], [3.629, 1.2, 16.401], [0.376, 6.713, 15.197]]}, "run_times": ["melt and quench of 2 cells with the learned potential PET-MAD, 64 runs (168 atoms): 2,767 to 6,503 s each on 4 vCPUs (AMD EPYC, Intel Xeon).", "r²SCAN relaxation, 128 runs (168 atoms): 121 to 727 s each on 16 vCPUs (AMD EPYC, Intel Xeon).", "HSE06 single point, 4 runs (168 atoms): 395 to 955 s each on 16 vCPUs (AMD EPYC, Intel Xeon)."]}